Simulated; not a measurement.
{"formula": "V4CrRu", "space_group": "Cmmm", "property": "optical response and colour of a metal", "method": {"name": "r²SCAN", "program": "dft", "known_error": "In our tests on 21 metals, its reflectance near 633 nm missed the measured one by 4 percentage points in the median, but by 19 to 28 in copper, TiN and AuAl₂, and in an earlier test by 38 in VN."}, "notes": ["The spectrum is that of independent particles, without local fields or spin–orbit coupling. The free electrons' damping isn't calculated, but taken as 0.1 eV. The transitions between bands are smeared by 0.1 eV, and their lifetimes, which would smooth peaks and dips, are left out.", "A reflectance is a flat surface's at normal incidence, and the colour is that of its mirror reflection in daylight. They and ε are means over polarisations. The film is free-standing and has that mean ε, and the sunlight is AM1.5G. The sphere is far smaller than the wavelength, and a value for a range is a mean over photon energy. The dip is the lowest clear local minimum from 390 to 750 nm, and its place is only rough.", "The lowest plasmon is taken as the first energy at which ε₁ rises through zero with an ε₂ under 2, or under 5 if that zero is sharp. The strongest peak of energy loss can lie far higher. Over 8 eV ε₁ often grazes zero, so the plasmon can be many eV wide, and another zero could have counted. Its energy hasn't been tested against measurement.", "The remaining notes are on the crystal's structure and ground state.", "r²SCAN puts the magnetic metals Cr, Fe and Co too low in energy beside many of their compounds, so one that has been made can seem unstable, most of all where that element is among its competing phases."], "structure": {"cell": {"a": 4.16, "b": 8.919, "c": 4.156}, "sites": [["V", "4i", 0, 0.3346, 0], ["V", "4j", 0, 0.1629, 0.5], ["Cr", "2a", 0, 0, 0], ["Ru", "2c", 0.5, 0, 0.5]], "relaxed_in": "r²SCAN", "starting_structure": "a calculated one from the Alexandria database"}, "values": {"unscreened_plasma_energy_of_free_electrons_eV": 5.4, "least_unscreened_plasma_energy_over_polarisations_eV": 4.84, "polarisation_of_plasmon_and_onset": "along a", "lowest_plasmon_eV": 10.65, "interband_onset_eV": null, "reflectance_percent": {"450 nm": 58, "550 nm": 63, "633 nm": 60, "650 nm": 60}, "permittivity_at_633_nm": {"ε1": 7.9, "ε2": 37}, "dip_in_reflectance": {"wavelength_nm": 440, "reflectance_percent": 58}, "interband_ε2": {"0.5 eV": 61, "0.75 eV": 47, "1 eV": 50, "1.25 eV": 40, "1.5 eV": 35, "2 eV": 37, "3 eV": 31, "5 eV": 11}, "colour_CIELAB": {"L*": 83, "a*": -2, "b*": 3, "C*": 4}, "sunlight_absorbed_by_an_opaque_piece_percent": 36, "daylight_through_a_10_nm_film_percent": 11, "width_of_hyperbolic_range_eV": 0.0, "absorption_of_a_small_sphere_in_water_um2_per_um3": {"400 to 700 nm": 7.9, "700 to 1350 nm": 3.6}, "mean_interband_ε2_from_800_to_2500_nm": 46}, "ground_state": {"method": "r²SCAN", "program": "dft", "energy_above_hull_meV_per_atom": 18, "magnetic_order": "none"}, "notes_on_the_results": {"notes": ["The free electrons' plasma energy is 5.40 eV (5.9 along a, 4.8 along b and 5.5 along c). The plasmon is given for light polarised along a, where the crystal conducts best. That polarisation's ε₁ first rises through zero at 1.41 eV, but with an ε₂ of 33 that is too damped to count as a plasmon. The lowest zero that is sharp, or has little loss, is the plasmon at 10.65 eV.", "For light polarised along a, the ε₂ of the transitions between bands is already over 1 at 0.3 eV, the lowest energy that is looked at, so no onset is given. A clear window, in which it stays under 1 just above the plasmon, is looked for only where the plasmon lies under 5 eV.", "At 633 nm, depending on the polarisation, it reflects 59% along a, 62% along b and 60% along c, a contrast of 3 points.", "The absorption of a small sphere of it in water has no strong, clear peak between 0.5 and 5 eV, but rises to 37 μm² per μm³ by 5 eV. The sphere's plasmon needs ε₁ near −3.5 and a small ε₂.", "From 0.80 eV to 1.40 eV, ε₁ is negative for one polarisation and positive for another, and that is the widest of several such stretches. But to count as hyperbolic it has to be larger in size than ε₂ in both, and no such range is 0.05 eV wide. Within that stretch it comes nearest at 1.12 eV, where ε is −11 + 43i along a, 5.8 + 50i along b and −9.0 + 45i along c."]}, "run_times": {"this_property": ["r²SCAN single point with independent-particle optics (6 atoms, 864 k-points, 55 empty bands): 10 min on 4 vCPUs (AMD EPYC)."]}}